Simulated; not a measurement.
{"fragment": "CHCCHCH(O)CC", "formula": "C6H3O", "face": "Rh(100)", "about": "Part of a network of reactions for the thermal atomic layer deposition of Rh on itself. The slab was cut from the crystal at rev-vdW-DF2's lattice (a = 3.811 Å), and is 7.6 Å thick, with its lowest 60% of atoms held. In rev-vdW-DF2 its surface energy is 14% above that of the lowest face that was tried, (111). In rev-vdW-DF2's tests of this slab with Cl, CO and an adatom, a finer k-mesh than the energies' moved an energy of adsorption by up to 0.01 eV (0.6%), a wider cell (where the site was the same) by 0.007 eV (0.4%), and more held layers by 0.02 eV (1.1%), where the percentages are of those energies' mean size.", "method": "Plane-wave PAW DFT. rev-vdW-DF2 made the structures and vibrations, from starts that learned potentials proposed, and r²SCAN+rVV10, optB88-vdW and RPBE are single points on those structures. optB88-vdW is close kin to rev-vdW-DF2, so their agreement shows little, and RPBE has no dispersion, so it binds large fragments too weakly. A star marks what is adsorbed. Each fragment is alone in its cell on a clean face, where a film that grows is crowded and rough. Energies are electronic, with no zero-point energy unless they say so. The slab is Rh80, with its lowest 48 atoms held, in a cell of 1.16 nm² by 25 Å, with a dipole correction. Its k-mesh is 2×2 shifted for structures and 3×3 for energies, which are extrapolated from a Gaussian smearing of 0.2 eV. Each energy had a search for lower electronic states. rev-vdW-DF2's also tested for a magnet, and the other methods have spin only where it found one. Free molecules and solids were relaxed in rev-vdW-DF2 too, in cells and meshes of their own, and each method has one cutoff for them and the slab. Atoms count as bonded within 1.22 times the sum of their covalent radii plus 0.1 Å, and hollows of different stacking aren't told apart. Wavenumbers are with the slab held still, so by the reduced mass the stretch of a bond to one of its atoms is too low, by up to about half where that atom is much the lighter.", "search": "The learned potential PET-MAD relaxed 112 starts, which were made by docking it at random sites. It then tried 96 changes to the lowest. Another learned potential relaxed 144 more starts. DFT relaxed 3 of the proposed structures.", "known_errors": ["Against 9 binding energies of H, O and small molecules on Ru, Rh and Ir, derived from measurements, the mean absolute error was 0.33 eV (29% of the mean size) in rev-vdW-DF2, 0.49 (43%) in r²SCAN+rVV10, 0.33 (29%) in optB88-vdW and 0.29 (25%) in RPBE. In rev-vdW-DF2, all of them were too strong. RPBE's error is mostly that of NH₃ and two alkanes, which it binds too weakly or not at all. In rev-vdW-DF2, 7 differences between them of over 0.2 eV (0.61 on average) were 25% off, and 100% had the right sign. So rev-vdW-DF2 missed our pass mark (0.2 eV and 25%, with differences under 50% off and 85% right in sign). Trends between faces are barely tested. No measured case had a halogen, a precursor or a large ligand, or was on Mo or a compound.", "A random 75 early fragments were searched again, about three times as hard and from another seed. In rev-vdW-DF2 that found a state over 0.1 eV lower (3% of a mean formation energy) in 6 of them, by at most 0.8 eV. The larger ones among them had had about 50 to 65 starts on PET-MAD, where later ones have 112."], "first_starts_that_became_something_else_on_PET-MAD": {"CHCCHC(O)CC* + H*": 10, "cyclo[CCHCH(CC)OCH]*": 3, "CCCH(O)CHCC* + H*": 3, "cyclo[CH(CC)CH(CCH)O]*": 3, "others": 11}, "formation_energy_eV": {"reaction": "6 CH4(g) + H2O(g) → CHCCHCH(O)CC* + 11.5 H2(g)", "rev-vdW-DF2": 6.51, "r²SCAN+rVV10": 7.05, "optB88-vdW": 6.66, "RPBE": 9.12, "range": "2.61 eV, 36% of their mean size (0.54 eV without RPBE)", "signs": "agree"}, "in_rev-vdW-DF2": {"bonded": "C to 4 Rh; C to 2 Rh (×3); O to 2 Rh; C to 1 Rh", "bonds_to_the_slab_Å": {"C1–Rh(s)": [2.0, 2.02, 2.41, 2.44], "C2–Rh(s)": [2.02, 2.07], "O5–Rh(s)": [2.09, 2.13], "C6–Rh(s)": [2.21], "C8–Rh(s)": [2.06, 2.08], "C9–Rh(s)": [2.05, 2.06]}, "own_bonds_Å": {"C1–C2": 1.37, "C2–C3": 1.52, "C3–O5": 1.46, "C3–C6": 1.52, "C6–C8": 1.42, "C8–C9": 1.42}, "bader_charge_e": -1.18, "bader_charges_e": {"C1": -0.25, "C2": -0.27, "C3": 0.52, "O5": -0.88, "C6": -0.06, "C8": -0.21, "C9": -0.2}, "work_function_eV": {"clean": 5.37, "with_it": 4.83}, "d_band_centre_of_the_bonded_atoms_when_clean_eV": -1.69, "largest_move_of_a_slab_atom_Å": 0.18, "wavenumbers_cm-1": "202 211 304 324 356 361 365 377 426 433 490 505 563 575 648 702 788 826 854 942 1011 1025 1187 1220 1231 1390 1415 2919 2979 3031", "poses_and_their_eV_above_it_on_the_structures_mesh": [["C to 4 Rh; C to 2 Rh (×3); O to 2 Rh; C to 1 Rh", 0.0], ["C to 4 Rh; C to 2 Rh (×3); O to 2 Rh; C to 1 Rh", 0.08], ["C to 3 Rh; C to 2 Rh (×3); O to 2 Rh; C to 1 Rh", 0.8]], "structure_Å": "C1 0.00 0.00 1.14; C2 1.33 -0.07 1.49; C3 2.58 0.21 2.31; H4 2.38 0.45 3.37; O5 3.08 1.42 1.68; C6 3.51 -0.99 2.18; H7 4.28 -1.10 2.95; C8 2.99 -2.11 1.48; C9 3.00 -3.52 1.52; H10 3.01 -4.08 2.47; Rh(s) -1.07 1.34 0.11; Rh(s) -1.06 -1.36 0.10; Rh(s) 1.64 1.43 0.11; Rh(s) 1.62 -1.48 0.07; Rh(s) 4.43 1.36 0.08; Rh(s) 4.37 -1.29 0.17; Rh(s) 1.67 -4.10 0.06; Rh(s) 4.35 -4.06 0.07"}, "run_times": ["a search for a fragment's poses with the learned potential PET-MAD (90 atoms): 729 s on 16 vCPUs (AMD EPYC).", "relaxations with a learned potential, and not DFT (90 atoms): 17 s on one shared H100.", "rev-vdW-DF2 relaxation of a slab, 4 runs (80 to 90 atoms): 67 to 162 s each on 16 vCPUs (AMD EPYC, Intel Xeon).", "rev-vdW-DF2 single point on a slab, with a search for lower electronic states, 3 runs (80 to 90 atoms): 36 to 651 s each on 16 vCPUs (AMD EPYC, Intel Xeon).", "r²SCAN+rVV10 single point on a slab, with a search for lower electronic states, 2 runs (80 to 90 atoms): 157 to 791 s each on 16 vCPUs (AMD EPYC, Intel Xeon).", "optB88-vdW single point on a slab, with a search for lower electronic states, 2 runs (80 to 90 atoms): 88 to 129 s each on 16 vCPUs (AMD EPYC, Intel Xeon).", "RPBE single point on a slab, with a search for lower electronic states, 2 runs (80 to 90 atoms): 67 to 153 s each on 16 vCPUs (Intel Xeon).", "rev-vdW-DF2 force constants of an adsorbate by finite differences in the DFT code, 2 runs (90 atoms): 627 to 2,136 s each on 16 vCPUs (AMD EPYC, Intel Xeon)."]}